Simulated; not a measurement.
{"formula": "Y6Mg23Pt", "space_group": "Fm-3m", "property": "electric field gradients and quadrupole couplings", "method": {"name": "r²SCAN", "program": "dft", "known_error": "In our tests on 74 crystals, 83 quadrupole couplings of various elements lay typically 10% from the measured ones, and within 25% four times in five, though small ones can be far off."}, "notes": ["The gradients are for atoms at rest. Vzz is the tensor's principal value of largest size. A coupling is the size of eQVzz/h, for the isotope's tabulated quadrupole moment Q (Stone, IAEA, INDC(NDS)-0833, 2021). A site's number counts its element's sites in the structure's order.", "Spin–orbit coupling is left out, which can move the gradients at and beside Pt. In our tests it moved some heavy elements' by next to nothing, and Bi's in Bi₂Se₃ by over half."], "caution": "Some of these results are doubtful; see the notes after them.", "structure": {"cell": {"a": 14.318}, "sites": [["Y", "24e", 0.3041, 0, 0], ["Mg", "4a", 0, 0, 0], ["Mg", "24d", 0, 0.25, 0.25], ["Mg", "32f", 0.1206, 0.1206, 0.1206], ["Mg", "32f", 0.3298, 0.3298, 0.3298], ["Pt", "4b", 0.5, 0.5, 0.5]], "relaxed_in": "r²SCAN", "starting_structure": "a guess, made by putting other elements into another crystal's structure, and relaxing or resizing it with learned potentials"}, "values": {"sites": {"Y": {"Vzz_1e21_V_per_m2": -1.57, "asymmetry": 0.0}, "Mg1": {"Vzz_1e21_V_per_m2": 0.0}, "Mg2": {"Vzz_1e21_V_per_m2": -0.56, "asymmetry": 0.38, "Vzz_axis": "along ⟨110⟩", "isotope": "25Mg", "quadrupole_coupling_size_MHz": 2.68, "highest_NQR_line_MHz": 0.782}, "Mg3": {"Vzz_1e21_V_per_m2": -0.06, "asymmetry": 0.0, "Vzz_axis": "along ⟨111⟩ (towards a neighbouring Mg)", "isotope": "25Mg", "quadrupole_coupling_size_MHz": 0.291, "highest_NQR_line_MHz": 0.087}, "Mg4": {"Vzz_1e21_V_per_m2": 0.25, "asymmetry": 0.0, "Vzz_axis": "along ⟨111⟩", "isotope": "25Mg", "quadrupole_coupling_size_MHz": 1.2, "highest_NQR_line_MHz": 0.359}, "Pt": {"Vzz_1e21_V_per_m2": 0.0}}}, "ground_state": {"method": "r²SCAN", "program": "dft", "energy_above_hull_meV_per_atom": 0, "magnetic_order": "none"}, "notes_on_the_results": {"notes": ["At Mg3, a coarser mesh of k-points changes the gradient by 11%.", "At Y, a coarser mesh of k-points may change the gradient by up to a quarter, or by 0.04 × 10²¹ V/m² where it is small."]}, "run_times": {"this_property": ["r²SCAN single point with electric field gradients (30 atoms, 5×5×5 k-mesh): 5 s on 16 vCPUs (AMD EPYC).", "r²SCAN single point with electric field gradients (30 atoms, 4×4×4 k-mesh): 33 s on 4 vCPUs (Intel Xeon).", "Together these used 3.5 vCPU-minutes."]}}